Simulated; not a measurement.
{"formula": "Bi2InO4Cl", "space_group": "P4/mmm", "property": "relaxed structure and formation energy", "method": {"name": "r²SCAN", "program": "dft", "known_error": "On oxides and halides in our tests, it missed measured formation enthalpies by 0.07 eV per atom and volumes by 1% on average. Its competing phases and elements may have used any of our builds. Put on one zero, their energies agreed within 0.13 meV per atom in nine of ten, but about one magnetic run in fifty ended in another state."}, "notes": ["A learned potential took the relaxation's first steps, and DFT finished it. No distortion of lower symmetry was looked for, except any that an order of spins or orbitals brings, so the crystal may be unstable against one.", "The values with spin–orbit coupling rest on a further run, with no atom moved. All the others leave it out. In our tests on four compounds of Pb, formation energies lay 0.12 eV per atom below measured enthalpies on average without the coupling, and 0.03 below with it.", "The hull is built from a list of measured and predicted phases of these elements, in the same method. Most of those were relaxed by a learned potential and then loosely by DFT, which in a few left the potential's cell as it was.", "Without spin–orbit coupling, which lowers free atoms of Tl, Pb, Bi and Po, the cohesive energy is too high.", "Our list of phases has no other structure of this formula, so none was compared.", "The gap of an oxide of Zn, Cd, In or tetravalent Sn in r²SCAN is often half the real one.", "With spin–orbit coupling a gap in r²SCAN is usually too narrow, so it needn't be nearer the real one than the gap without."], "structure": {"cell": {"a": 3.806, "c": 8.951}, "sites": [["Bi", "2g", 0, 0, 0.2742], ["In", "1c", 0.5, 0.5, 0], ["O", "4i", 0, 0.5, 0.1476], ["Cl", "1d", 0.5, 0.5, 0.5]], "relaxed_in": "r²SCAN", "before_relaxation": {"source": "a calculated one, made by putting other elements into a structure from the Materials Project or the Crystallography Open Database and relaxing it with the learned potential PET-OMat", "space_group": "P4/mmm", "cell": {"a": 3.858, "c": 9.022}, "sites": [["Bi", "2g", 0, 0, 0.275], ["In", "1c", 0.5, 0.5, 0], ["O", "4i", 0, 0.5, 0.1481], ["Cl", "1d", 0.5, 0.5, 0.5]]}}, "values": {"formation_energy_eV_per_atom": -1.517, "energy_above_hull_meV_per_atom": 8, "cohesive_energy_eV_per_atom": 3.97, "band_gap_eV": 2.01, "gap_is_direct": false, "least_direct_gap_eV": 2.47, "density_g_per_cm3": 8.1, "volume_Å3_per_atom": 16.2, "magnetic_order": "none", "formation_energy_with_spin_orbit_eV_per_atom": -1.409, "band_gap_with_spin_orbit_eV": 1.8, "least_direct_gap_with_spin_orbit_eV": 2.27, "dimensions_of_bonding": 3, "is_polar": false, "nearest_neighbours_Å": {"Bi–O": 2.21, "In–O": 2.32, "Bi–Cl": 3.37}, "neighbours": {"Bi": "4 O at 2.21 Å and 4 Cl at 3.37 Å", "In": "8 O at 2.32 Å [InO₈ cube]", "O": "2 Bi at 2.21 Å and 2 In at 2.32 Å", "Cl": "8 Bi at 3.37 Å"}, "shortest_distances_of_other_pairs_Å": {"Bi–In": 3.64, "Bi–Bi": 3.81, "In–In": 3.81}, "lowest_mixture_of_other_formulas": [{"formula": "Bi4O5Cl2", "space_group": "P2_1", "share_of_atoms": 0.688, "formation_energy_eV_per_atom": -1.378, "structure_is_by_analogy": true}, {"formula": "In2O3", "space_group": "Ia-3", "share_of_atoms": 0.312, "formation_energy_eV_per_atom": -1.851, "structure_is_from": "the Materials Project"}], "energy_above_that_mixture_meV_per_atom": 8}, "notes_on_the_results": {"notes": ["Through its 4 O and 4 Cl, Bi shares faces with 5 Bi, edges with 4 Bi and 4 In, and corners with 8 Bi. Through its 8 O, In shares edges with 8 Bi and 4 In.", "The formation energy is relative to rhombohedral Bi, tetragonal In, O₂ molecules and Cl₂ molecules.", "No moments survive from a start with parallel spins.", "The band gap is indirect, from R to Γ. The least direct gap lies at Γ."]}, "run_times": {"relaxation_and_ground_state": ["r²SCAN single point, 2 runs (8 atoms): 4 s (75 k-points) and 7 s (72 k-points, spin-polarised) on 4 vCPUs.", "r²SCAN relaxation, 2 runs (8 atoms): 7 s (72 k-points, 6 steps) and 7 s (294 k-points, 2 steps) on 4 vCPUs (AMD EPYC).", "r²SCAN single point with band energies, 2 runs (8 atoms, 72 k-points): 6 s (bands at 14 k-points) and 10 s (bands at 64 k-points) on 4 vCPUs.", "r²SCAN+SOC single point with band energies (8 atoms, 75 k-points, bands at 11 k-points): 7 s on 4 vCPUs (AMD EPYC).", "r²SCAN+SOC single point with band energies (8 atoms, 75 k-points, with a search for the band edges over many further k-points): 7 s on 16 vCPUs (AMD EPYC).", "Together these used 5.1 vCPU-minutes."]}}